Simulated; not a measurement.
{"formula": "CuInTe2", "space_group": "I-42d", "property": "the electronic and static permittivities, Born charges and optical vibrations at Γ", "method": {"name": "the dielectric response, starting from the crystal as relaxed in r²SCANh", "program": "our DFT code", "as_run": ["Our DFT code calculated the response to a field and the vibrations at Γ by perturbation theory in r²SCANh, for the relaxed crystal. The force constants come from a coarser k-mesh than usual, and are corrected by the change that r²SCAN shows between the two."], "in_general": "Perturbation theory gives the electronic permittivity and, except in most magnets, the Born charges. Where it can't take the ground state's functional, another stands in. Harmonic vibrations give the ions' part. Against measurements, r²SCAN's electronic permittivity was typically 5% off (HSE06's 2%), at worst 31% high or 66% low, and the top frequency 3%. Across 120 crystals, r²SCAN's static permittivity was typically 4% off below 20, and 21% above. Our DFT code gives the electrons' response and force constants. A repeat uses VASP. Our own scripts take slopes where runs give only forces or Berry phases, impose symmetry and sum rules, find the modes, and apply Gonze and Lee's formulas."}, "notes": ["Our DFT code calculated the response to a field and the vibrations at Γ by perturbation theory in r²SCANh, for the relaxed crystal. The force constants come from a coarser k-mesh than usual, and are corrected by the change that r²SCAN shows between the two."], "caution": "Some of these results are doubtful; see the notes after them.", "structure": {"cell": {"a": 6.224, "c": 12.475}, "sites": [["Cu", "4a", 0, 0, 0], ["In", "4b", 0, 0, 0.5], ["Te", "8d", 0.2193, 0.25, 0.125]], "relaxed_in": "r²SCANh", "starting_structure": "a measured one from the Crystallography Open Database"}, "values": {"electronic_permittivity": null, "static_permittivity": null, "refractive_index": null, "birefringence": null, "lowest_optical_vibration_at_Γ_in_cm⁻¹": null, "highest_vibration_at_Γ_without_the_longitudinal_shift_in_cm⁻¹": null, "highest_vibration_at_Γ_with_the_longitudinal_shift_in_cm⁻¹": null}, "notes_on_the_results": {"notes": ["This tool's values are printed only as calculated, and are too unsure to count as results. The response to a field didn't converge with the k-points of our usual mesh, and no finer one was run.", "Electronic permittivity ε∞, with the ions held: 8.94 in the plane of a and b and 8.67 along c, with a mean of 8.85. Well below the gap and above the vibrations, the mean gives a refractive index of 2.975, and the birefringence is 0.045, with the lower index for a field along c.", "Born charges in e, as means over directions: Cu +0.92, In +2.76, Te −1.84 (principal values −2.44, −1.60 and −1.49).", "Static permittivity, with the ions free and the cell held: 10.9 in the plane of a and b and 11.5 along c, with a mean of 11.1. Of the 2.28 that the ions add to the mean, 0.62 comes from the vibration at 160 cm⁻¹ (kinetic energy 44% Cu, 38% Te and 18% In), 0.54 from that at 167 cm⁻¹ (52% Te and 48% In) and 0.40 from that at 171 cm⁻¹ (52% In and 45% Te). The lowest vibration that adds 0.1 or more is at 63 cm⁻¹ (41% Te, 31% In and 28% Cu), and adds 0.20. The polar vibrations' mean frequency, weighted by what each adds and taken over inverse squares, is 129 cm⁻¹.", "Optical vibrations at Γ, without the longitudinal shift, in cm⁻¹: 52* (×2), 63*, 67* (×2), 71, 129, 129, 130* (×2), 140, 144, 156* (×2), 160*, 167* (×2), 169*, 171* (×2), 174. Those marked * are infrared-active. The lowest one's kinetic energy is 48% Te, 32% In and 20% Cu, and the highest one's 54% Te and 42% In. With the field that a long polar wave brings, the highest frequency in any direction is 184 cm⁻¹, and that vibration's kinetic energy is 53% In and 42% Te."], "on_the_method": {"caveats": ["This tool's values are printed only as calculated, and are too unsure to count as results."]}}, "run_times": {"this_calculation": ["Our DFT code, r²SCANh DFPT Γ-point phonons with their ground state (8 atoms, 16 k-points): 4.8 min on 16 vCPUs (AMD EPYC).", "Our DFT code, r²SCAN DFPT Γ-point phonons with their ground state (8 atoms, 16 k-points): 1.9 min on 4 vCPUs (Intel Xeon).", "Our DFT code, r²SCAN DFPT Γ-point phonons with their ground state (8 atoms, 147 k-points): 3.6 min on 16 vCPUs (Intel Xeon).", "Our DFT code, r²SCANh single point (8 atoms, 32 k-points): 27 s on 16 vCPUs (Intel Xeon).", "Our DFT code, r²SCANh DFPT permittivity and Born charges with their ground state (8 atoms, 32 k-points): 10 min on 16 vCPUs (AMD EPYC).", "Together these used 5.3 vCPU-hours."]}}